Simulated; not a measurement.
{"formula": "CaMg30MnO32", "space_group": "P4/mmm", "property": "refractive index and optical absorption", "method": {"name": "r²SCAN+U by independent particles, moved to HSE06's gap, without excitons, local fields, phonons or spin–orbit coupling", "program": "dft", "known_error": "We have no test on magnets, and in our tests on 54 other crystals with direct gaps over 1.2 eV, it missed the refractive index measured below the gap by 3% on average."}, "notes": ["In a magnet one shift for all transitions is crude, and those within an ion's own shell, which colour many such crystals, are missing.", "The onsets share the error of HSE06's gap. In our tests on eight chalcogenides of divalent manganese, HSE06 missed the measured gap by 0.3 eV on average, and was about 1 eV too narrow in the one oxide.", "The remaining notes are on the crystal's structure and ground state.", "In our tests on oxides of divalent Mn or Ni, the gap in r²SCAN with a U was mostly too narrow, by up to 1.8 eV.", "r²SCAN+U can choose the wrong magnetic order, or give one to a crystal that really has none."], "caution": "The crystal's structure or ground state is in some doubt; see the notes after the results.", "structure": {"cell": {"a": 8.475, "c": 8.478}, "sites": [["Ca", "1a", 0, 0, 0], ["Mg", "1c", 0.5, 0.5, 0], ["Mg", "1d", 0.5, 0.5, 0.5], ["Mg", "2e", 0, 0.5, 0.5], ["Mg", "2f", 0, 0.5, 0], ["Mg", "4j", 0.2531, 0.2531, 0], ["Mg", "4k", 0.2512, 0.2512, 0.5], ["Mg", "8s", 0.2543, 0, 0.2522], ["Mg", "8t", 0.2505, 0.5, 0.2503], ["Mn", "1b", 0, 0, 0.5], ["O", "2g", 0, 0, 0.2574], ["O", "2h", 0.5, 0.5, 0.2503], ["O", "4i", 0, 0.5, 0.2511], ["O", "4l", 0.2629, 0, 0], ["O", "4m", 0.2592, 0, 0.5], ["O", "4n", 0.2524, 0.5, 0], ["O", "4o", 0.2516, 0.5, 0.5], ["O", "8r", 0.2498, 0.2498, 0.2501]], "relaxed_in": "r²SCAN+U (U = 1.7 eV on Mn)", "starting_structure": "a calculated one from the Materials Project"}, "values": {"refractive_index_at_long_wavelengths": 1.71, "electronic_permittivity": 2.92, "refractive_index_at_589_nm": 1.73, "birefringence_at_long_wavelengths": 0.002, "birefringence_at_589_nm": 0.002, "abbe_number": 62, "onset_of_direct_absorption_at_1_per_μm_eV": 6.31, "onset_above_band_gap_eV": 2.53, "onset_of_direct_absorption_at_10_per_μm_eV": 6.82, "direct_absorption_at_589_nm_per_μm": 0, "efficiency_of_an_ideal_solar_cell_0.5_μm_thick_by_direct_absorption_percent": 0.0}, "ground_state": {"method": "r²SCAN+U", "program": "dft", "energy_above_hull_meV_per_atom": 21, "magnetic_order": "ferromagnetic", "kind_of_order_is_decided_in_this_method": false}, "notes_on_the_results": {"notes": ["Every transition is moved up by 0.81 eV, which makes the least direct gap 4.10 eV, as in HSE06. The band gap in HSE06 is 3.78 eV, and without phonons nothing is absorbed between the two. The calculated cell is nearly 32 copies of a smaller one, whose bands it folds together, so the least direct gap here may be an indirect gap of that smaller cell.", "The transition across r²SCAN+U's least direct gap, at Γ in this cell's folded zone, is forbidden or nearly so: its Kane energy 2|p|²/m is under 0.01 eV. The first transition at that point whose mean Kane energy is 1 eV or more lies 2.23 eV higher.", "Direct absorption that is under 1 per μm, but can still matter in a thick piece, begins at the least direct gap of 4.10 eV.", "The polarisations' onsets lie close together: their spread, from where one reaches 1 per μm to where all do, is 0.01 eV.", "Up to 11 eV, the mean ε₂, smoothed by 0.1 eV, has a peak of 3.7 at 10.4 eV.", "The remaining notes are on the crystal's structure and ground state.", "The magnetic order is undecided, since the lowest states are too close to rank with confidence. The spins lie 8.5 Å or more apart and hardly couple, so they would be paramagnetic at all but the lowest temperatures.", "The gap depends on the order: in r²SCAN+U and on the same k-points, another state, with opposed spins and no net moment, has a gap that is 0.17 eV wider."]}, "run_times": {"this_property": ["HSE06 single point with band energies (64 atoms, 8 k-points, bands at 3 k-points, spin-polarised): 68 s on 32 vCPUs (Intel Xeon).", "r²SCAN+U single point with independent-particle optics (64 atoms, 128 k-points, 422 bands, k·p interpolation between the k-points, spin-polarised): 3.6 min on 16 vCPUs (Intel Xeon).", "r²SCAN+U single point with independent-particle optics (64 atoms, 128 k-points, 1 k-point for the optics, 99 empty bands, spin-polarised): 5.6 min on 16 vCPUs (Intel Xeon).", "Together these used 3.1 vCPU-hours."]}}